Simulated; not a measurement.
{"series": "Guests making the same hops into vacancies of amorphous TaN: hop 1, between sites of Ta", "what_changes": "the guest", "about": "These values are gathered from the members' own records, and the series may have further members that aren't given here. A pair of members is compared in the methods that have both. The methods disagree on it if two put it in opposite orders, each by more than any stated margin, and it's otherwise too close to tell if one is within that margin. Signs are counted likewise. A percentage is null where the mean size is within the margin. Agreement between methods doesn't show that they're right.", "quantities": [{"quantity": "the energy of putting the guest on that site, against both elements, in eV", "methods_and_checks": ["Plane-wave PAW DFT, on paths that a learned potential proposed, in cells of 100 to 120 atoms that learned potentials quenched. The other methods are single points on them, and PBEsol's and RPBE's are scaled to their own volumes. This sort of host hasn't been checked. In metallic glasses, changes between guests in the main method's mean activation over the host's own atom missed those in measured activation energies of diffusion by 105% of their size. Sites differ, and one guest's barriers in one host scatter by a median 60% of their mean."], "members": [{"member": "Li", "r²SCAN": 0.23, "PBEsol": 0.49}, {"member": "Be", "note": "With no vacancy beside it, the guest slid 1.0 Å off the site.", "r²SCAN": 1.07, "PBEsol": 1.44, "RPBE": 0.92}, {"member": "B", "note": "With no vacancy beside it, the guest slid 1.4 Å off the site.", "r²SCAN": 1.95, "PBEsol": 2.17, "RPBE": 1.7}, {"member": "Na", "r²SCAN": 1.5, "PBEsol": 1.94, "RPBE": 1.55}, {"member": "Mg", "r²SCAN": 0.51, "PBEsol": 0.77, "RPBE": 0.5}, {"member": "Al", "r²SCAN": 1.03, "PBEsol": 1.16, "RPBE": 1.03}, {"member": "Si", "note": "With no vacancy beside it, the guest slid 1.1 Å off the site.", "r²SCAN": 2.56, "PBEsol": 2.5, "RPBE": 2.22}, {"member": "P", "r²SCAN": 2.99, "PBEsol": 2.93, "RPBE": 2.77}, {"member": "K", "r²SCAN": 4.04, "PBEsol": 4.26, "RPBE": 4.14}, {"member": "Ti", "r²SCAN": -1.25, "PBEsol": -1.17, "RPBE": -1.15}, {"member": "Cr"}, {"member": "Mn"}, {"member": "Fe"}, {"member": "Co"}, {"member": "Ni"}, {"member": "Cu", "r²SCAN": 2.62, "PBEsol": 2.8, "RPBE": 2.41}, {"member": "Zn", "r²SCAN": 2.56, "PBEsol": 2.79, "RPBE": 2.48}, {"member": "Ga", "r²SCAN": 2.81, "PBEsol": 2.9, "RPBE": 2.53}, {"member": "Ge", "r²SCAN": 3.32, "PBEsol": 3.21, "RPBE": 2.92}, {"member": "Y", "r²SCAN": -0.47, "PBEsol": -0.32, "RPBE": -0.41}, {"member": "Zr", "r²SCAN": -1.15, "PBEsol": -1.02, "RPBE": -1.05}, {"member": "Nb", "r²SCAN": -0.1, "PBEsol": -0.08, "RPBE": -0.11}, {"member": "Mo", "r²SCAN": 1.31, "PBEsol": 1.18, "RPBE": 1.14}, {"member": "Ru", "r²SCAN": 2.39, "PBEsol": 2.49, "RPBE": 2.22}, {"member": "Rh", "r²SCAN": 2.37, "PBEsol": 2.53, "RPBE": 2.24}, {"member": "Pd", "r²SCAN": 2.95, "PBEsol": 3.07, "RPBE": 2.67}, {"member": "Ag", "r²SCAN": 3.87, "PBEsol": 4.03, "RPBE": 3.65}, {"member": "In", "r²SCAN": 3.83, "PBEsol": 4.08, "RPBE": 3.77}, {"member": "Sn", "r²SCAN": 4.01, "PBEsol": 4.1, "RPBE": 3.74}, {"member": "Sb", "r²SCAN": 4.64, "PBEsol": 4.51, "RPBE": 4.24}, {"member": "La", "r²SCAN": 1.42, "PBEsol": 1.46, "RPBE": 1.22}, {"member": "Hf", "r²SCAN": -1.11, "PBEsol": -0.96, "RPBE": -0.95}, {"member": "W", "r²SCAN": 1.78, "PBEsol": 1.56, "RPBE": 1.58}, {"member": "Re", "r²SCAN": 2.59, "PBEsol": 2.45, "RPBE": 2.41}, {"member": "Ir", "r²SCAN": 3.14, "PBEsol": 3.22, "RPBE": 2.96}, {"member": "Pt", "r²SCAN": 3.55, "PBEsol": 3.73, "RPBE": 3.27}, {"member": "Au", "r²SCAN": 4.34, "PBEsol": 4.47, "RPBE": 3.94}, {"member": "Bi", "r²SCAN": 5.48, "PBEsol": 5.37, "RPBE": 5.07}]}, {"quantity": "the guest's binding to the vacancy, positive where they attract, in eV", "methods_and_checks": ["Plane-wave PAW DFT, on paths that a learned potential proposed, in cells of 100 to 120 atoms that learned potentials quenched. The other methods are single points on them, and PBEsol's and RPBE's are scaled to their own volumes. This sort of host hasn't been checked. In metallic glasses, changes between guests in the main method's mean activation over the host's own atom missed those in measured activation energies of diffusion by 105% of their size. Sites differ, and one guest's barriers in one host scatter by a median 60% of their mean."], "members": [{"member": "Li", "note": "Beside the vacancy the guest led to an arrangement that is lower for the host's own atom too, and that gain would count as binding."}, {"member": "Be", "note": "Its record lists a doubt.", "PBEsol": 0.36, "RPBE": 0.32}, {"member": "B", "note": "Its record lists a doubt.", "r²SCAN": 1.15, "PBEsol": 0.68, "RPBE": 1.12}, {"member": "Na", "note": "The guest's places with and without the vacancy are 2.3 Å apart, so the difference between two sites would count as binding."}, {"member": "Mg", "note": "Beside the vacancy the guest led to an arrangement that is lower for the host's own atom too, and that gain would count as binding."}, {"member": "Al", "note": "Its record lists a doubt.", "r²SCAN": 0.39, "PBEsol": 0.37}, {"member": "Si", "note": "The guest's places with and without the vacancy are 1.0 Å apart, so the difference between two sites might count as binding."}, {"member": "P", "note": "Its record lists a doubt.", "r²SCAN": -0.21, "RPBE": -0.24}, {"member": "K", "note": "The guest's places with and without the vacancy are 2.0 Å apart, so the difference between two sites would count as binding."}, {"member": "Ti", "r²SCAN": 0.13, "PBEsol": 0.08, "RPBE": 0.12}, {"member": "Cr"}, {"member": "Mn"}, {"member": "Fe"}, {"member": "Co"}, {"member": "Ni"}, {"member": "Cu", "note": "The guest's places with and without the vacancy are 1.4 Å apart, so the difference between two sites might count as binding."}, {"member": "Zn", "note": "Beside the vacancy the guest led to an arrangement that is lower for the host's own atom too, and that gain would count as binding."}, {"member": "Ga", "note": "The guest's places with and without the vacancy are 2.6 Å apart, so the difference between two sites would count as binding."}, {"member": "Ge", "note": "Its record lists a doubt.", "r²SCAN": -0.27, "PBEsol": -0.31, "RPBE": -0.26}, {"member": "Y", "r²SCAN": 0.62, "PBEsol": 0.52, "RPBE": 0.55}, {"member": "Zr", "r²SCAN": 0.26, "PBEsol": 0.22, "RPBE": 0.25}, {"member": "Nb", "note": "The guest's places with and without the vacancy are 1.3 Å apart, so the difference between two sites might count as binding."}, {"member": "Mo", "note": "Its record lists a doubt.", "r²SCAN": -0.38, "PBEsol": -0.4, "RPBE": -0.39}, {"member": "Ru", "note": "Beside the vacancy the guest led to an arrangement that is lower for the host's own atom too, and that gain would count as binding."}, {"member": "Rh", "note": "Beside the vacancy the guest led to an arrangement that is lower for the host's own atom too, and that gain would count as binding."}, {"member": "Pd", "note": "The guest's places with and without the vacancy are 3.0 Å apart, so the difference between two sites would count as binding."}, {"member": "Ag", "note": "The guest's places with and without the vacancy are 2.9 Å apart, so the difference between two sites would count as binding."}, {"member": "In", "note": "The guest's places with and without the vacancy are 2.7 Å apart, so the difference between two sites would count as binding."}, {"member": "Sn", "note": "The guest's places with and without the vacancy are 2.9 Å apart, so the difference between two sites would count as binding."}, {"member": "Sb", "note": "The guest's places with and without the vacancy are 2.7 Å apart, so the difference between two sites would count as binding."}, {"member": "La", "note": "The guest's places with and without the vacancy are 2.3 Å apart, so the difference between two sites would count as binding."}, {"member": "Hf", "r²SCAN": 0.27, "PBEsol": 0.23, "RPBE": 0.25}, {"member": "W", "note": "Its record lists a doubt.", "PBEsol": -0.36, "RPBE": -0.36}, {"member": "Re", "note": "Its record lists a doubt.", "r²SCAN": -0.32, "PBEsol": -0.41, "RPBE": -0.28}, {"member": "Ir", "note": "Beside the vacancy the guest led to an arrangement that is lower for the host's own atom too, and that gain would count as binding."}, {"member": "Pt", "r²SCAN": 0.78, "PBEsol": 0.32, "RPBE": 0.6}, {"member": "Au", "note": "The guest's places with and without the vacancy are 3.5 Å apart, so the difference between two sites would count as binding."}, {"member": "Bi", "note": "The guest's places with and without the vacancy are 2.7 Å apart, so the difference between two sites would count as binding."}]}, {"quantity": "the hop's barrier, in eV", "methods_and_checks": ["Plane-wave PAW DFT, on paths that a learned potential proposed, in cells of 100 to 120 atoms that learned potentials quenched. The other methods are single points on them, and PBEsol's and RPBE's are scaled to their own volumes. This sort of host hasn't been checked. In metallic glasses, changes between guests in the main method's mean activation over the host's own atom missed those in measured activation energies of diffusion by 105% of their size. Sites differ, and one guest's barriers in one host scatter by a median 60% of their mean."], "members": [{"member": "Li", "note": "Its record lists a doubt.", "r²SCAN": 0.28, "PBEsol": 0.27, "RPBE": 0.26}, {"member": "Be", "note": "Its record lists a doubt.", "r²SCAN": 0.61, "PBEsol": 0.69, "RPBE": 0.62}, {"member": "B", "note": "Its record lists a doubt.", "r²SCAN": 1.93, "PBEsol": 1.71, "RPBE": 1.96}, {"member": "Na", "note": "From both sites the guest relaxed to within 1 Å of one place, so it makes no hop between them."}, {"member": "Mg", "note": "Its record lists a doubt.", "r²SCAN": 0.48, "PBEsol": 0.34, "RPBE": 0.43}, {"member": "Al", "note": "Its record lists a doubt.", "r²SCAN": 0.38}, {"member": "Si", "note": "Its record lists a doubt.", "r²SCAN": 0.33, "PBEsol": 0.27, "RPBE": 0.37}, {"member": "P", "note": "Its record lists a doubt.", "r²SCAN": 0.06, "PBEsol": 0.02, "RPBE": 0.04}, {"member": "K", "note": "From both sites the guest relaxed to within 1 Å of one place, so it makes no hop between them."}, {"member": "Ti", "r²SCAN": 1.2, "PBEsol": 1.2, "RPBE": 1.16}, {"member": "Cr"}, {"member": "Mn"}, {"member": "Fe"}, {"member": "Co"}, {"member": "Ni"}, {"member": "Cu", "note": "The guest hardly rests at its start, as its path rises by under 0.05 eV, on the band or in the single points."}, {"member": "Zn", "r²SCAN": 0.12, "PBEsol": 0.12, "RPBE": 0.02}, {"member": "Ga", "note": "From both sites the guest relaxed to within 1 Å of one place, so it makes no hop between them."}, {"member": "Ge", "note": "Its record lists a doubt.", "r²SCAN": 0.06, "RPBE": 0.07}, {"member": "Y", "r²SCAN": 0.1, "PBEsol": 0.11, "RPBE": 0.25}, {"member": "Zr", "r²SCAN": 1.13, "PBEsol": 1.11, "RPBE": 1.1}, {"member": "Nb", "note": "Its record lists a doubt.", "r²SCAN": 1.75, "PBEsol": 1.46, "RPBE": 1.65}, {"member": "Mo", "note": "Its record lists a doubt.", "PBEsol": 0.68, "RPBE": 0.81}, {"member": "Ru", "note": "Its record lists a doubt.", "r²SCAN": 1.11, "PBEsol": 1.02, "RPBE": 1.1}, {"member": "Rh", "r²SCAN": 0.57, "PBEsol": 0.65, "RPBE": 0.58}, {"member": "Pd", "note": "From both sites the guest relaxed to within 1 Å of one place, so it makes no hop between them."}, {"member": "Ag", "note": "From both sites the guest relaxed to within 1 Å of one place, so it makes no hop between them."}, {"member": "In", "note": "From both sites the guest relaxed to within 1 Å of one place, so it makes no hop between them."}, {"member": "Sn", "note": "From both sites the guest relaxed to within 1 Å of one place, so it makes no hop between them."}, {"member": "Sb", "note": "From both sites the guest relaxed to within 1 Å of one place, so it makes no hop between them."}, {"member": "La", "note": "From both sites the guest relaxed to within 1 Å of one place, so it makes no hop between them."}, {"member": "Hf", "r²SCAN": 1.08, "PBEsol": 1.08, "RPBE": 1.05}, {"member": "Ta", "r²SCAN": 1.26, "PBEsol": 1.33, "RPBE": 1.25}, {"member": "W", "note": "Its record lists a doubt.", "r²SCAN": 0.85, "PBEsol": 0.68, "RPBE": 0.82}, {"member": "Re", "note": "Its record lists a doubt.", "r²SCAN": 1.06, "PBEsol": 1.16, "RPBE": 0.99}, {"member": "Ir", "r²SCAN": 0.77, "PBEsol": 0.67, "RPBE": 0.67}, {"member": "Pt", "r²SCAN": 0.22, "PBEsol": 0.21, "RPBE": 0.19}, {"member": "Au", "note": "From both sites the guest relaxed to within 1 Å of one place, so it makes no hop between them."}, {"member": "Bi", "note": "From both sites the guest relaxed to within 1 Å of one place, so it makes no hop between them."}]}, {"quantity": "the energy of forming the vacancy beside the guest and making the hop, over that for the host's own atom, in eV", "methods_and_checks": ["Plane-wave PAW DFT, on paths that a learned potential proposed, in cells of 100 to 120 atoms that learned potentials quenched. The other methods are single points on them, and PBEsol's and RPBE's are scaled to their own volumes. This sort of host hasn't been checked. In metallic glasses, changes between guests in the main method's mean activation over the host's own atom missed those in measured activation energies of diffusion by 105% of their size. Sites differ, and one guest's barriers in one host scatter by a median 60% of their mean."], "members": [{"member": "Li", "note": "Beside the vacancy the guest led to an arrangement that is lower for the host's own atom too, and that gain would count as binding."}, {"member": "Be", "note": "Its record lists a doubt.", "r²SCAN": -1.01, "PBEsol": -0.99, "RPBE": -0.95}, {"member": "B", "note": "Its record lists a doubt.", "r²SCAN": -0.48, "PBEsol": -0.3, "RPBE": -0.41}, {"member": "Na", "note": "From both sites the guest relaxed to within 1 Å of one place, so it makes no hop between them."}, {"member": "Mg", "note": "Beside the vacancy the guest led to an arrangement that is lower for the host's own atom too, and that gain would count as binding."}, {"member": "Al", "note": "Its record lists a doubt.", "r²SCAN": -1.27, "PBEsol": -1.34, "RPBE": -1.25}, {"member": "Si", "note": "The guest's places with and without the vacancy are 1.0 Å apart, so the difference between two sites might count as binding."}, {"member": "P", "note": "Its record lists a doubt.", "r²SCAN": -1.0, "PBEsol": -0.95, "RPBE": -0.97}, {"member": "K", "note": "From both sites the guest relaxed to within 1 Å of one place, so it makes no hop between them."}, {"member": "Ti", "r²SCAN": -0.2, "PBEsol": -0.21, "RPBE": -0.21}, {"member": "Cr"}, {"member": "Mn"}, {"member": "Fe"}, {"member": "Co"}, {"member": "Ni"}, {"member": "Cu", "note": "The guest hardly rests at its start, as its path rises by under 0.05 eV, on the band or in the single points."}, {"member": "Zn", "note": "Beside the vacancy the guest led to an arrangement that is lower for the host's own atom too, and that gain would count as binding."}, {"member": "Ga", "note": "From both sites the guest relaxed to within 1 Å of one place, so it makes no hop between them."}, {"member": "Ge", "note": "Its record lists a doubt.", "r²SCAN": -0.93, "PBEsol": -0.97, "RPBE": -0.93}, {"member": "Y", "r²SCAN": -1.78, "PBEsol": -1.74, "RPBE": -1.56}, {"member": "Zr", "r²SCAN": -0.4, "PBEsol": -0.44, "RPBE": -0.4}, {"member": "Nb", "note": "The guest's places with and without the vacancy are 1.3 Å apart, so the difference between two sites might count as binding."}, {"member": "Mo", "note": "Its record lists a doubt.", "PBEsol": -0.24}, {"member": "Ru", "note": "Beside the vacancy the guest led to an arrangement that is lower for the host's own atom too, and that gain would count as binding."}, {"member": "Rh", "note": "Beside the vacancy the guest led to an arrangement that is lower for the host's own atom too, and that gain would count as binding."}, {"member": "Pd", "note": "From both sites the guest relaxed to within 1 Å of one place, so it makes no hop between them."}, {"member": "Ag", "note": "From both sites the guest relaxed to within 1 Å of one place, so it makes no hop between them."}, {"member": "In", "note": "From both sites the guest relaxed to within 1 Å of one place, so it makes no hop between them."}, {"member": "Sn", "note": "From both sites the guest relaxed to within 1 Å of one place, so it makes no hop between them."}, {"member": "Sb", "note": "From both sites the guest relaxed to within 1 Å of one place, so it makes no hop between them."}, {"member": "La", "note": "From both sites the guest relaxed to within 1 Å of one place, so it makes no hop between them."}, {"member": "Hf", "r²SCAN": -0.45, "PBEsol": -0.48, "RPBE": -0.45}, {"member": "W", "note": "Its record lists a doubt.", "r²SCAN": -0.06, "PBEsol": -0.28, "RPBE": -0.07}, {"member": "Re", "note": "Its record lists a doubt.", "r²SCAN": 0.11, "PBEsol": 0.24, "RPBE": 0.02}, {"member": "Ir", "note": "Beside the vacancy the guest led to an arrangement that is lower for the host's own atom too, and that gain would count as binding."}, {"member": "Pt", "r²SCAN": -1.82, "PBEsol": -1.44, "RPBE": -1.66}, {"member": "Au", "note": "From both sites the guest relaxed to within 1 Å of one place, so it makes no hop between them."}, {"member": "Bi", "note": "From both sites the guest relaxed to within 1 Å of one place, so it makes no hop between them."}]}]}